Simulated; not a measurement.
{"formula": "Zr3Ru4Sn", "space_group": "R-3m", "property": "spin–orbit splittings at the band edges", "method": {"name": "r²SCAN with spin–orbit coupling", "program": "dft", "known_error": "In our tests on 11 semiconductors with no atom heavier than tellurium, r²SCAN's split-off energies were typically 5% under the measured ones (in Carrier and Wei, arXiv:cond-mat/0403409), while its gaps are usually too narrow, and its spin splittings have had only one test against measurement (Sakano et al., arXiv:1205.3005)."}, "notes": ["The bands, and so the gap, were made self-consistent with spin–orbit coupling, with no atom moved.", "The crystal has an inversion, which with time reversal keeps every level twofold, so no band's spins are split.", "Coordinates of k are in the reciprocal axes of the conventional cell.", "The remaining notes are on the crystal's structure and ground state.", "In an intermetallic compound, boride, carbide or silicide of a transition metal, the gap in r²SCAN can be too wide as well as too narrow."], "structure": {"cell": {"a": 4.578, "c": 22.55}, "sites": [["Zr", "3a", 0, 0, 0], ["Zr", "6c", 0, 0, 0.247], ["Ru", "6c", 0, 0, 0.1227], ["Ru", "6c", 0, 0, 0.3736], ["Sn", "3b", 0, 0, 0.5]], "relaxed_in": "r²SCAN", "starting_structure": "a calculated one from the Alexandria database"}, "values": {"r²SCAN_gap_without_the_coupling_eV": 0.1, "r²SCAN_gap_with_the_coupling_eV": 0.09, "valence_top_at": "zone-boundary point k = (0, 0.5, 1)", "conduction_bottom_at": "zone-boundary point k = (0, 0.5, 1)", "valence_spin_splitting_meV": 0, "valence_spin_splitting_coefficient_α_eV_Å": 0, "conduction_spin_splitting_meV": 0, "conduction_spin_splitting_coefficient_α_eV_Å": 0}, "ground_state": {"method": "r²SCAN", "program": "dft", "energy_above_hull_meV_per_atom": 1, "magnetic_order": "none"}, "notes_on_the_results": {"notes": ["Without the coupling, neither edge is a threefold level that lies clear of the other bands, so no split-off energy is given."]}, "run_times": {"this_property": ["r²SCAN+SOC single point with band energies (8 atoms, 108 k-points, with a search for the band edges over many further k-points): 6 s on 16 vCPUs (AMD EPYC)."]}}